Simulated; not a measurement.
{"formula": "AgAuTeSe3", "space_group": "P2_1/m", "property": "point defect", "of": {"defect": "N on Se's site", "site": ["Se", "2e", 0.3977, 0.25, 0.35]}, "method": {"name": "r²SCAN+rVV10 supercell at one k-point, searched from several starting structures in PBEsol, corrected for its size, and set against HSE06's band edges", "program": "VASP 6.6.1, with our DFT code for the band edges and the permittivity, and pydefect 0.10.1 for the correction", "known_error": "Twenty-four acceptors' levels were 0.26 eV from measured ones on average, and mostly too deep; formation energies were 0.5 eV off for Schottky and Frenkel pairs, nearly all in halides, and a like calculation of neutral oxygen vacancies was 0.8 eV off; those tests had no host whose gap r²SCAN closes."}, "notes": ["N₂ is taken as no richer than at 1000 K and 1 bar, and all else is at 0 K.", "The remaining notes are on the crystal's structure and ground state.", "r²SCAN+rVV10 puts Cu's and Ag's filled d levels too high, so such a compound's gap is typically 0.6 to 1.1 eV too narrow, and can close."], "caution": "Some of these results are doubtful; see the notes after them.", "values": {"host_band_gap_eV": 0.22, "stable_charges": [0, -1], "transition_levels": [{"charges": "0/-1", "above_valence_band_eV": 0.18, "below_conduction_band_eV": 0.05}], "formation_energy_with_fermi_level_at_valence_band_top_eV": {"0": 3.44, "-1": 3.61}, "formation_energy_with_fermi_level_in_mid_gap_eV": 3.44, "growth_for_these_energies": {"favours_the_defect": "most", "chemical_potentials_from_elements_at_0_K_eV": {"N": -1.03, "Se": -0.05}, "in_equilibrium_with": ["the phases into which the crystal would decompose, in its place", "N₂ gas at 1000 K and 1 bar", "solid AgSe₂ (structure by analogy)", "solid Ag₂Se from the Materials Project"]}, "unpaired_electrons": {"0": 1, "-1": 0}}, "structure": {"cell": {"a": 4.437, "b": 7.856, "c": 8.646, "beta": 96.69}, "sites": [["Ag", "2e", 0.4893, 0.25, 0.6482], ["Au", "2a", 0, 0, 0], ["Te", "2e", 0.3828, 0.25, 0.9502], ["Se", "2e", 0.3977, 0.25, 0.35], ["Se", "4f", 0.0628, 0.0102, 0.2923]], "relaxed_in": "r²SCAN+rVV10", "starting_structure": "a calculated one, made by putting other elements into a structure from the Materials Project or the Crystallography Open Database and relaxing it with the learned potential PET-OMat"}, "ground_state": {"method": "r²SCAN+rVV10", "program": "our DFT code", "energy_above_hull_meV_per_atom": 36, "magnetic_order": "none"}, "notes_on_the_results": {"notes": ["Charges from +1 to −3 were calculated, in a supercell of 48 atoms whose images lie 11.6 Å apart. There, at one mean-value k-point, away from Γ, VASP relaxed 17 defect structures with PBEsol, and then, with r²SCAN+rVV10, the best at each charge that the defect held. A relaxation stops, often at its first step in the second functional, once it is predicted to gain under 4 meV more in the first or 8 meV in the second, and that gain is counted. One that runs out of steps may have up to 50 meV left. The size correction (after Kumagai and Oba) uses a static permittivity of 11 to 28 by axis, from our DFT code's perturbation theory with r²SCAN. That functional gives this crystal next to no gap, so the permittivity is a rough one, from a coarse k-mesh that avoids the points of high symmetry, and with the response to a field in HSE06. Of two sites it is on the one that is lowest at a charge of −1, by 0.54 eV in PBEsol. Its other charges were started only there, and on another site its levels may differ.", "Aligned by the mean electrostatic potential, HSE06's valence-band top lies 0.25 eV below r²SCAN+rVV10's, and its conduction-band bottom 0.08 eV above r²SCAN+rVV10's, whose bands overlap by 0.10 eV with the supercell's settings. Since its bands meet or nearly do, r²SCAN+rVV10's edges needn't be the same states as HSE06's, so whatever rests on them is rough. Spin–orbit coupling is left out, and may narrow that gap by up to a few tenths of an eV. Unless it is said below, a deep level stays put while those edges move, so its depth changes by that edge's shift.", "At a charge of −1, it has 2 Se at 1.86 Å and 1 Ag at 2.23 Å, where Se had 2 Se at 2.42 Å and 1 Ag at 2.56 Å, and lies 0.5 Å off the site. At a charge of 0, with one unpaired electron and 45% of the atoms' spin on one N, it has 2 Se at 1.83 Å and 1 Ag at 2.22 Å, where Se had 2 Se at 2.42 Å and 1 Ag at 2.56 Å, and lies 0.8 Å off the site.", "These energies put the crystal 36 meV per atom above its competing phases of other formulas, so it is taken as level with them, which narrows the chemical potentials' range or fixes them.", "These numbers aren't settled, and are only for information. With the Fermi level at the valence-band top, the formation energy came out at 4.11 eV at a charge of +1.", "The level (0/−1) lies inside r²SCAN's own conduction band, and would leave the gap if it moved with that edge to HSE06's. The level (0/−1) lies so near the conduction-band bottom that the charge −1 may not be stable. Only the nearest neighbours are listed, so longer bonds may be left out."]}, "run_times": {"this_property": ["Our DFT code, r²SCAN single point, 2 runs (12 atoms): 9 s (45 k-points) and 44 s (300 k-points) on 4 vCPUs (Intel Xeon 6975P-C).", "Our DFT code, r²SCAN single point with band energies, 3 runs (12 atoms): from 22 s (160 k-points, bands at 10 k-points) to 40 s (160 k-points, bands at 248 k-points) on 4 vCPUs, summing to 85 s.", "Our DFT code, HSE06 single point with band energies (12 atoms, 54 k-points, bands at 7 k-points): 5.2 min on 16 vCPUs (Intel Xeon Platinum 8488C).", "Our DFT code, HSE06 single point (12 atoms, 54 k-points): 3.8 min on 16 vCPUs (AMD EPYC).", "Our DFT code, r²SCAN DFPT permittivity and Born charges with their ground state, stopped by an error (12 atoms, 45 k-points): 8.2 min on 16 vCPUs (Intel Xeon).", "Our DFT code, HSE06 DFPT permittivity and Born charges with their ground state (12 atoms, 45 k-points): 31 min on 32 vCPUs (AMD EPYC).", "Our DFT code, r²SCAN DFPT Γ-point phonons with their ground state (12 atoms, 45 k-points): 69 min on 4 vCPUs (Intel Xeon 6975P-C).", "pydefect, finite-size charge corrections, 16 runs: 2 to 3 s each on 4 vCPUs, summing to 33 s.", "Its runs, timed or not, include those on the perfect crystal, and any on an element, but not those behind its hull of competing phases."]}}